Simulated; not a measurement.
{"formula": "Li3Pm2YS6", "space_group": "C2/m", "property": "effective masses", "method": {"name": "r²SCAN without spin–orbit coupling or phonons, as the bare bands' conductivity masses, averaged over each edge's carriers at 300 K", "program": "Our DFT code and BoltzTraP2 26.3.1", "known_error": "We have no test with 4f electrons in the core, and in our tests against HSE06 with spin–orbit coupling, r²SCAN's mean masses were 8% off for the electrons of 12 semiconductors and 13% off for the holes of nine, which were mostly too light."}, "notes": ["A carrier's mass is the harmonic mean over directions.", "The distance to the next band is the least at one k-point, among the states within 0.1 eV of the edge.", "Real 4f levels, which are left out, can lie within the gap, and then take the place of a band edge.", "Coordinates of k are in the reciprocal axes of the conventional cell.", "The remaining notes are on the crystal's structure and ground state.", "Pm is calculated as trivalent, with its 4f electrons held in the core, so their moment and levels are left out. Its PAW file is pslibrary's, regenerated with an added f projector that was set by agreement with VASP.", "The gap in r²SCAN is usually too narrow, but the 4f levels that are left out, above all Pr's and Tb's, can really lie inside a wide gap, and make the real one narrower still."], "values": {"electron_mass_mₑ": 0.48, "electron_masses_by_direction_mₑ": {"along b": 0.46, "along a": 0.46, "normal to the ab plane": 0.54}, "electron_density_of_states_mass_mₑ": 1.2, "effective_density_of_conduction_states_at_300_K_per_cm3": 3.3e+19, "conduction_bottom_at": "zone-boundary point k = (0, 1, 0)", "distance_to_the_next_conduction_band_eV": 0.54, "hole_mass_mₑ": 0.97, "hole_masses_by_direction_mₑ": {"normal to the ab plane": 0.45, "along b": 2.3, "along a": 2.4}, "hole_density_of_states_mass_mₑ": 2.3, "effective_density_of_valence_states_at_300_K_per_cm3": 8.9e+19, "valence_top_at": "Γ", "distance_to_the_next_valence_band_eV": 0.13}, "structure": {"cell": {"a": 6.906, "b": 11.975, "c": 6.611, "beta": 110.25}, "sites": [["Li", "2a", 0, 0, 0], ["Li", "4g", 0, 0.3397, 0], ["Pm", "4h", 0, 0.1671, 0.5], ["Y", "2d", 0, 0.5, 0.5], ["S", "4i", 0.2571, 0, 0.7521], ["S", "8j", 0.247, 0.3371, 0.7533]], "relaxed_in": "r²SCAN", "starting_structure": "a calculated one from the Alexandria database"}, "ground_state": {"method": "r²SCAN", "program": "our DFT code", "energy_above_hull_meV_per_atom": 4, "magnetic_order_without_4f_moments": "none"}, "run_times": {"this_property": ["Our DFT code, r²SCAN single point with band energies, 5 runs (12 atoms, 36 k-points): from 7 s (bands at 76 k-points) to 29 s (bands at 320 k-points) on 16 vCPUs (Intel Xeon), summing to 88 s.", "Our DFT code, r²SCAN single point with band energies (12 atoms, 36 k-points, bands at 1 k-point): 11 s on 4 vCPUs (Intel Xeon).", "BoltzTraP2, band interpolation and Boltzmann transport (12 atoms, 5 bands, 592 irreducible k-points): 8 s on 4 vCPUs (AMD EPYC).", "Together these used 25 vCPU-minutes."]}}